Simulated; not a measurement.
{"formula": "Nb6VRu", "space_group": "I4/mmm", "property": "orbital make-up of the electronic states", "method": {"name": "r²SCAN, with Löwdin's projections of the states", "program": "our DFT code", "known_error": "In our tests on 61 crystals, our DFT code and VASP agreed within 0.05 eV on a centre and 1 point on a share nine times in ten, but another choice of orbitals often changes a share by 10 to 60% of itself, and typically moves a centre by 0.1 eV, or by 0.3 for an early metal's d and 0.7 for a metal's p."}, "notes": ["Our DFT code projects the states on free atoms' orbitals, made orthogonal by Löwdin's method, and our own script averages over energy, so counts and shares are approximate.", "A shell's centre is the mean energy of the middle 80% of its filled states, over all its element's atoms, and its marks are the means around their 10% and 90% points. Its count includes its share of the bonds, so a formally empty shell has one too.", "Energies are from the Fermi level, and states are counted down to −12 eV, or −17 for Nb 4d and V 3d. A shell may have gaps between its marks, so its centre is a mean and needn't be a level. Weight in a distant band can pull a mark far out, and the centre too.", "Densities of states are of both spins, and are converged to about 5%, except beside narrow peaks and in dips. Those at the Fermi level are averaged over about 0.1 eV, so beside a steep edge they take in its tail.", "The rest of the states lies in shells that aren't named, such as most elements' outer s, or in no orbital, as between the atoms. Most metals' empty p shells aren't projected on, so their neighbours' counts and shares take in part of that weight.", "The remaining notes are on the crystal's structure and ground state.", "r²SCAN can give a metal moments that are too large, or that the real one lacks, and can choose the wrong order."], "caution": "The crystal's structure or ground state is in some doubt; see the notes after the results.", "values": {"filled_shells": {"Nb 4d": {"electrons_per_atom": 4.2, "centre_eV": -1.94, "lower_mark_eV": -3.7, "upper_mark_eV": -0.4}, "V 3d": {"electrons_per_atom": 3.9, "centre_eV": -1.29, "lower_mark_eV": -3.2, "upper_mark_eV": -0.3}, "Ru 4d": {"electrons_per_atom": 7.2, "centre_eV": -2.89, "lower_mark_eV": -4.0, "upper_mark_eV": -1.2}}, "states_at_the_fermi_level_per_eV_per_atom": 0.77, "mean_states_per_eV_per_atom_in_ranges_from_the_fermi_level": {"−1.5 to 0 eV": 1.25, "−0.3 to 0 eV": 0.97, "0 to 0.3 eV": 0.7, "0 to 1.5 eV": 0.74}, "shares_at_the_fermi_level_percent": {"Nb 4d": 62, "V 3d": 17, "Ru 4d": 4, "the rest": 17}, "states_at_the_fermi_level_per_eV_per_atom_of_its_element": {"Nb 4d": 0.63, "V 3d": 1.04, "Ru 4d": 0.28}}, "structure": {"cell": {"a": 4.562, "c": 12.941}, "sites": [["Nb", "4e", 0, 0, 0.2457], ["Nb", "8g", 0, 0.5, 0.1207], ["V", "2a", 0, 0, 0], ["Ru", "2b", 0, 0, 0.5]], "relaxed_in": "r²SCAN", "starting_structure": "a calculated one from the Alexandria database"}, "ground_state": {"method": "r²SCAN", "program": "our DFT code", "energy_above_hull_meV_per_atom": 32, "magnetic_order": "antiferromagnetic", "kind_of_order_is_decided_in_this_method": false}, "notes_on_the_results": {"notes": ["Within 1.5 eV of the Fermi level the density of states, per eV and atom and averaged over about 0.1 eV, is highest (1.67) at −0.60 eV. Within 1.5 eV of the Fermi level it is lowest (0.59) at +0.65 eV.", "The remaining notes are on the crystal's structure and ground state.", "The magnetic order is undecided, since the lowest states are too close to rank with confidence."]}, "run_times": {"this_property": ["Our DFT code, r²SCAN single point with density of states, 2 runs (16 atoms, 1,440-point k-mesh for the density of states, spin-polarised): 94 s (6×6×6 k-mesh) and 3.1 min (900 k-points) on 16 vCPUs (AMD EPYC)."]}}